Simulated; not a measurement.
{"formula": "TiTaZn2", "space_group": "P4/mmm", "property": "orbital make-up of the electronic states", "method": {"name": "r²SCAN, with Löwdin's projections of the states", "program": "our DFT code", "known_error": "In our tests on 61 crystals, our DFT code and VASP agreed within 0.05 eV on a centre and 1 point on a share nine times in ten, but another choice of orbitals often changes a share by 10 to 60% of itself, and typically moves a centre by 0.1 eV, or by 0.3 for an early metal's d and 0.7 for a metal's p."}, "notes": ["Our DFT code projects the states on free atoms' orbitals, made orthogonal by Löwdin's method, and our own script averages over energy, so counts and shares are approximate.", "A shell's centre is the mean energy of the middle 80% of its filled states, over all its element's atoms, and its marks are the means around their 10% and 90% points. Its count includes its share of the bonds, so a formally empty shell has one too.", "In our tests against measurement (in arXiv:1505.05245 and arXiv:2007.11150), r²SCAN put the d states of Zn and Cd 1.6 to 3.2 eV too high.", "Energies are from the Fermi level, and states are counted down to −17 eV. A shell may have gaps between its marks, so its centre is a mean and needn't be a level. Weight in a distant band can pull a mark far out, and the centre too.", "Densities of states are of both spins, and are converged to about 5%, except beside narrow peaks and in dips. Those at the Fermi level are averaged over about 0.1 eV, so beside a steep edge they take in its tail.", "The rest of the states lies in shells that aren't named, such as most elements' outer s, or in no orbital, as between the atoms. Most metals' empty p shells aren't projected on, so their neighbours' counts and shares take in part of that weight.", "These states are calculated without spin–orbit coupling, which would split Ta 5d.", "The remaining notes are on the crystal's structure and ground state.", "r²SCAN can give a metal moments that are too large, or that the real one lacks, and can choose the wrong order."], "caution": "The crystal's structure or ground state is in some doubt; see the notes after the results.", "values": {"filled_shells": {"Ti 3d": {"electrons_per_atom": 3.2, "centre_eV": -1.51, "lower_mark_eV": -4.2, "upper_mark_eV": -0.4}, "Ta 5d": {"electrons_per_atom": 4.5, "centre_eV": -2.1, "lower_mark_eV": -5.5, "upper_mark_eV": -0.5}, "Zn 3d": {"electrons_per_atom": 9.9, "centre_eV": -7.32, "lower_mark_eV": -7.6, "upper_mark_eV": -7.0}}, "states_at_the_fermi_level_per_eV_per_atom": 0.43, "mean_states_per_eV_per_atom_in_ranges_from_the_fermi_level": {"−1.5 to 0 eV": 0.77, "−0.3 to 0 eV": 0.48, "0 to 0.3 eV": 0.42, "0 to 1.5 eV": 0.57}, "shares_at_the_fermi_level_percent": {"Ti 3d": 45, "Ta 5d": 38, "Zn 3d": 2, "the rest": 15}, "states_at_the_fermi_level_per_eV_per_atom_of_its_element": {"Ti 3d": 0.77, "Ta 5d": 0.65, "Zn 3d": 0.014}}, "structure": {"cell": {"a": 2.821, "c": 7.81}, "sites": [["Ti", "1a", 0, 0, 0], ["Ta", "1b", 0, 0, 0.5], ["Zn", "2h", 0.5, 0.5, 0.2467]], "relaxed_in": "r²SCAN", "starting_structure": "a calculated one from the Alexandria database"}, "ground_state": {"method": "r²SCAN", "program": "our DFT code", "energy_above_hull_meV_per_atom": 69, "magnetic_order": "ferromagnetic", "kind_of_order_is_decided_in_this_method": false}, "notes_on_the_results": {"notes": ["Within 1.5 eV of the Fermi level the density of states, per eV and atom and averaged over about 0.1 eV, is highest (0.99) at −1.30 eV. It stays above half of that from −2.68 to −0.18 eV, which reaches beyond those 1.5 eV. Within 1.5 eV of the Fermi level it is lowest (0.42) at +0.15 eV.", "The remaining notes are on the crystal's structure and ground state.", "The magnetic order is undecided, since the lowest states are too close to rank with confidence."]}, "run_times": {"this_property": ["Our DFT code, r²SCAN single point with density of states (4 atoms, 845 k-points, 4,761-point k-mesh for the density of states, spin-polarised): 45 s on 4 vCPUs (AMD EPYC)."]}}